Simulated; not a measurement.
{"formula": "La2CoRh4P3", "space_group": "P-4m2", "property": "magnetic ground state among collinear orders", "method": {"name": "r²SCAN", "program": "dft", "known_error": "On metals of V to Ni other than oxides and halides in our tests, it told rightly whether a magnet has a net moment or is an antiferromagnet in 82 of 96, made strong magnets' net moments 14% too large on average, and gave moments to 13 of 22 that have no magnetic order. Its competing phases and elements may have used any of our builds. Put on one zero, their energies agreed within 0.13 meV per atom in nine of ten, but about one magnetic run in fifty ended in another state."}, "notes": ["The moments are spins alone, and a site's is that within a sphere whose radius is about 0.4 of its atom's shortest bond.", "A label such as Rh1 counts that element's sites, in the structure's order.", "Moments that are too large can reverse the polarisation's sign, as they do in iron.", "r²SCAN puts the magnetic metals Cr, Fe and Co too low in energy beside many of their compounds, so one that has been made can seem unstable, most of all where that element is among its competing phases.", "In our tests r²SCAN made most magnetic metals' net moments too large, a few by over half. A weak moment can be several times too large, and even a large one may not be real."], "caution": "Some of these results are doubtful; see the notes after them.", "values": {"magnetic_order": "ferromagnetic", "kind_of_order_is_decided_in_this_method": false, "net_moment_μB_per_formula_unit": 2.5, "magnetisation_T": 0.17, "site_moments_μB": {"Co": 2.08, "Rh1": -0.03, "Rh3": 0.26, "P1": 0.04}, "spin_polarisation_at_fermi_level_percent": -19, "list_of_orders": [{"order": "parallel spins", "energy_meV_per_magnetic_atom": 0}, {"order": "spins opposed in none of the Co–Co pairs at 4.14 Å and all at 9.90 Å", "energy_meV_per_magnetic_atom": 0.7}, {"order": "spins opposed in 1/4 of the Co–Co pairs at 4.14 Å and none at 9.90 Å", "energy_meV_per_magnetic_atom": 28}, {"order": "spins opposed in half of the Co–Co pairs at 4.14 Å and none at 9.90 Å", "energy_meV_per_magnetic_atom": 45}, {"order": "spins opposed in all of the Co–Co pairs at 4.14 Å and all at 9.90 Å", "energy_meV_per_magnetic_atom": 103}]}, "structure": {"cell": {"a": 4.136, "c": 9.896}, "sites": [["La", "2g", 0, 0.5, 0.2455], ["Co", "1a", 0, 0, 0], ["Rh", "1c", 0.5, 0.5, 0.5], ["Rh", "1d", 0, 0, 0.5], ["Rh", "2g", 0, 0.5, 0.8755], ["P", "1b", 0.5, 0.5, 0], ["P", "2g", 0, 0.5, 0.6348]], "relaxed_in": "r²SCAN", "starting_structure": "a calculated one from the Alexandria database"}, "ground_state": {"method": "r²SCAN", "program": "dft", "energy_above_hull_meV_per_atom": 73}, "notes_on_the_results": {"notes": ["By their coarse meshes of k-points, the list's energies can be several meV off.", "The polarisation is averaged over about 0.1 eV, and is negative since it favours the minority spin.", "The magnetic order is undecided, since the lowest states are too close to rank with confidence. One of them has opposed spins and no net moment, and the values are for another.", "This is the lowest state found from eight collinear starts. The list's distances and energies, per Co, are from rougher runs with fewer k-points, on the structure relaxed from parallel spins. With the full k-points, and relaxed only where that promised a gain, the best other state lies 2.0 meV per Co higher. The list leaves out further states, from +46 up."]}}